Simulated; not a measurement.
{"title": "A matched pair for the selective deposition of Ru: Ru(tmm)(CO)₃, with SiMe₃(NMe₂) as the inhibitor, on H-covered Co and on SiO₂", "precursor": "Ru(tmm)(CO)₃ [tricarbonyl(trimethylenemethane)ruthenium]", "inhibitor": "SiMe₃(NMe₂) [(dimethylamino)trimethylsilane]", "co-reactant": "H₂ [hydrogen]", "series": ["Selective deposition: Ru(tmm)(CO)₃ [tricarbonyl(trimethylenemethane)ruthenium], after SiMe₃(NMe₂) [(dimethylamino)trimethylsilane], on two surfaces. The first is each member in turn, and the second is amorphous SiO₂ with 4.1 OH per nm²"], "method": "Plane-wave PAW DFT, on periodic slabs. Learned potentials quenched any glass and proposed the poses and paths, and r²SCAN+rVV10 refined the lowest, so it gives the structures, bond lengths and charges. The other functionals' energies are single points on those structures, with hybrids only where the slab has a gap. A lower pose or path may exist, and only a few sorts of first reaction were searched. On a layer those were up to three sorts at what is left of the surface, and one attack on the inhibitor.", "known_errors": "Such calculations failed our test of whether they predict a measured selectivity. A kinetic rule, which we fixed beforehand, turned their energies into a call of growth on one surface, on the other, or with no selectivity. It was right for 22 of 50 published cases (44%), where always saying “no selectivity” is right for 25. Of the 25 selective cases it got 6 and had 3 backwards, and it called 9 of the other 25 selective. Where all the functionals agreed it was right for 19 of 38. On 24 further cases it got 11, as does that same guess. This tests the slabs, the energies and that rule together, and says nothing of any one energy's accuracy. The simpler comparisons of rates that are given here weren't tested themselves, and neither they nor the methods' agreement should be read as a forecast of whether or where a film grows. Each surface is one small, ideal patch, which is taken to stay as it is. A rate is that of the most reactive site that was found, however scarce, so a face with few such sites can seem as reactive as one with many. Steps, grain boundaries, dirt, later reactions, the precursor's decomposition in the gas and the growth of nuclei are left out, so a ratio of first steps' rates isn't a film's selectivity. This method's transition states missed our check against measurements: r²SCAN+rVV10 put 18 of 19, mostly of small molecules on silicon and metals, lower against the gas than experiments do, and was off by 0.38 eV on average (76% of their mean size, or 3.7 decades in a rate at 250 °C), and rev-vdW-DF2 by 0.30 eV (59%). A second check judged r²SCAN+rVV10's mean errors by pass marks that we fixed beforehand. Its measurements are mostly of small molecules, and its desorptions mostly of weakly bound ones, near 200 K. The 55 free-energy barriers to desorption from metals were 22% off, mostly too high, which passes, but is no better than guessing one value for all (rev-vdW-DF2 was 30% off, mostly too low, and misses). Without Au and Ag r²SCAN+rVV10's error is 32%, which would miss. The 31 on bare oxides and graphite were 18% off, which passes (rev-vdW-DF2 was 29% off, and misses). The 20 prefactors of desorption were 1.5 decades off, mostly too high, which only just passes, but is no better than guessing one value for all. The 16 free-energy barriers to a first reaction on metals were 26% off, mostly too low, which misses (rev-vdW-DF2 was 26% off, mostly too low, and misses). The 14 free-energy barriers to a layer's decomposition on metals were 51% off, mostly too high, which misses, and is no better than guessing one value for all (rev-vdW-DF2 was 50% off, and misses). The worst was four times too high, in a perfect layer that left its fragments no free site, and 3 more layers gave no value. The 10 chances that a precursor reacts at a collision were 4.2 decades off, too high in 8, which misses, and is no better than guessing one value for all (rev-vdW-DF2 was 4.0 decades off, too high in 8, and misses). About half of those references are our estimates from the dose that saturates a face, whereas the calculation is for its best site. The 12 chances that H₂ or CH₄ reacts at a collision with a metal were 1.6 decades off, too high in 12, which passes (rev-vdW-DF2 was 1.0 decades off, too high in 10, and passes). The 43 full layers' densities were 27% off, which misses. On metals the outcome was right for 42 of 43 molecules that react on heating, and 18 of 27 that leave whole, which misses. Another 5 of its slowest cases hadn't ended. No rate was checked for a precursor of Mo, Ru or Hf, on a native oxide, or for any precursor on a layer. The SiO₂ slab isn't in its lowest form. The values here count from the slab as it was prepared, unless they say otherwise.", "definitions": "Energies are electronic ones, in eV, with no zero-point term. A binding energy, a top and a reaction energy count from the surface and the molecule apart, and are negative where they lie lower. A reaction's top is its highest saddle, or what stands in for one, and its products may lie higher still. Its barrier is that top above the whole molecule's bound state, as it's given. No barrier was searched between that state and the gas or a path's start, so the desorption barrier is taken as the binding's size. A reaction's values are those of the site where its path was followed, and its product may lie lower at another. A table of the fastest reaction's rates takes each method's own fastest at each temperature. But on a layer each reaction's way in from the gas was followed too, and gives the top where it's the harder step. A layer's loss counts from the intact layer, with any co-reactant apart. It's that of one of the better-held molecules, so a weaker one may go sooner, and the last ones later. A method that has no value for it is given r²SCAN+rVV10's in the fates. Those and the uptakes are a freshly dosed layer's, before any co-reactant. A star marks what is bound to the surface, and ·H a molecule or ligand that has taken up a hydrogen.", "rates": {"about": "Rates are by transition-state theory, from each named method's energies on r²SCAN+rVV10's structures, with a value for each temperature. The spread is the range of the methods' logarithms. rev-vdW-DF2 and optB88-vdW are close kin, so their agreement shows little. Gases are ideal, with their translation, rigid rotation, symmetry number and spin. Calculated vibrations are r²SCAN+rVV10's harmonic ones, of the whole molecule and of the surface's light atoms that it engages. A small imaginary one counts as real, and any under 50 cm⁻¹ is raised to that. Estimated vibrations come from a rule of ours, which turns a gas's rigid motions into soft vibrations and is fitted to calculated ones, so their prefactors are only typical ones. On 919 calculated states, most of them outside that fit, it misses the free energy's thermal part by 12% on average (about 13-fold in a rate at 280 °C), and by far more with bulky ligands, so it's shifted to match a like calculated state where there is one. For a bulky precursor that is bonded or reacting on an insulator's layer, that shift instead comes from fits of ours to how tightly its structure is held, made on about 4,000 calculated states. With each face left out in turn, they miss those states' thermal part by 5% on average (about threefold in a rate at 250 °C). They're less sure in the most crowded states, and at a top that is no saddle. Every site is taken to cover 0.2 nm², to match the calculated one, to ignore its neighbours and to trap each molecule that strikes it while it's empty. Desorption follows from that by detailed balance. “At once” marks a constant over kT/h, about 10¹³ s⁻¹, where this theory fails and no spread is given. A reaction's rate is how fast an unreacted site is converted for good, if that were its only reaction. A product can fall back until its by-product leaves, or until a further step uses it up, which is assumed to take a second. Only the time that a site spends unreacted is counted, so a rate can exceed that step's. A layer's group that leaves as a molecule counts as lost only once it's in the gas. An H atom that splits off an arriving molecule on a metal is assumed not to return. The rate includes the wait for a molecule, so it can't exceed the collisions, and methods that all reach that limit may still differ on the barrier. Tunnelling, other conformers and a weakly bound molecule's free gliding are left out, so the spread isn't the whole error. These are single steps on an ideal face, and not rates of growth.", "celsius": [150, 250, 350], "pressures_Pa": {"precursor": 10, "inhibitor": 100, "co-reactant": 100}}, "surfaces": {"H-covered Co": {"is": "Co(0001), with a full layer of H in fcc hollows", "work_function_eV": {"r²SCAN+rVV10": 4.83}}, "SiO₂": {"is": "amorphous SiO₂ with 4.1 OH per nm²", "note": "This is one patch of 1.5 nm² of one glass, whose sites differ from each other and from other patches'. It has strained small rings, and hollows about 5 Å deep.", "its_form_here": "These are the values of another form of the surface, 0.02 eV below the prepared one in r²SCAN+rVV10, to which it relaxed once a molecule was taken off.", "slab's_band_edges_from_the_vacuum_eV": {"r²SCAN+rVV10": {"highest_filled": -7.92, "lowest_empty": -1.73}, "HSE06-D3(BJ)": {"highest_filled": -8.86, "lowest_empty": -1.55}}}}, "precursor_on_the_clean_surfaces": {"H-covered Co": {"cell": "0.84 nm², 80 atoms before the gas, 3×3 k-points and 540 eV", "doubts": ["A ligand's leaving with one of the face's H wasn't among the sorts that were searched, and its top might be lower."], "whole_molecule": {"held_by": "no bond or hydrogen bond, going by distances", "shortest_distances_Å": {"its H to the face's H": 2.35}, "bader_charge_of_the_bound_molecule_e": -0.03, "binding_energy_eV": {"r²SCAN+rVV10": -0.51, "rev-vdW-DF2": -0.41, "optB88-vdW": -0.58, "spread": "0.17 eV (33%)"}, "vibrations": "calculated", "desorption": {"log10_prefactor_per_second_at_250_C": 16.8, "log10_rate_constant_per_second": {"r²SCAN+rVV10": [12.0, 12.9, "at once"], "rev-vdW-DF2": ["at once", "at once", "at once"], "optB88-vdW": [12.2, 12.9]}}}, "fastest_reaction_by_r²SCAN+rVV10_at_250_C": {"equation": "Ru(tmm)(CO)₃ → Ru(tmm)(CO)₂* + CO*", "doubts": ["Its top is the highest structure on the lowest way through all that DFT's search calculated, and may be no true saddle.", "Some of these results are doubtful; see the notes after them."], "sort": "scission of its Ru–CO bond", "lengths_at_its_top_Å": {"Ru–C, parting": 2.98}, "bader_charge_of_the_gas's_atoms_at_its_end_e": -0.17, "reaction_energy_eV": {"r²SCAN+rVV10": 0.0, "rev-vdW-DF2": 0.42, "optB88-vdW": 0.22, "spread": "0.42 eV"}, "vibrations": "calculated and estimated", "notes_on_the_results": {"doubts": ["An approximate top stands in for its transition state, so its rate is rough. By r²SCAN+rVV10 at 250 °C its product mostly falls back, so its rate rests on the assumed further step, and would be higher if that is quicker, as when its parts move apart on the metal or one of them desorbs."]}}, "other_reactions": [{"equation": "Ru(tmm)(CO)₃ → C₇H₅O₃Ru* + H*, by C–H scission", "r²SCAN+rVV10": {"reaction_energy_eV": 1.65}}]}, "SiO₂": {"cell": "1.45 nm², 101 atoms before the gas, 1×1 k-points and 540 eV", "whole_molecule": {"held_by": "1 hydrogen bond between its O and the face's H", "shortest_distances_Å": {"its O to the face's H": 2.04}, "bader_charge_of_the_bound_molecule_e": 0.04, "binding_energy_eV": {"rev-vdW-DF2": -0.73, "optB88-vdW": -1.06, "HSE06-D3(BJ)": -0.93, "ωB97M-V": -0.89}, "vibrations": "calculated", "desorption": {"log10_prefactor_per_second_at_250_C": 17.6, "log10_rate_constant_per_second": {"r²SCAN+rVV10": [8.8, 10.5, 11.6], "rev-vdW-DF2": [11.7, 12.7], "optB88-vdW": [6.3, 8.5, 9.9], "HSE06-D3(BJ)": [7.9, 9.8, 11.0], "ωB97M-V": [8.4, 10.2]}}}, "fastest_reaction_by_r²SCAN+rVV10_at_250_C": {"equation": "O–H* + Ru(tmm)(CO)₃ → O–Ru(CO)₃(tmm·H)*", "doubts": ["Some of these results are doubtful; see the notes after them."], "sort": "addition of the face's O–H to its tmm ligand and its Ru", "lengths_at_its_top_Å": {"O–H, parting": 1.51, "Ru–O, forming": 3.41}, "bader_charge_of_the_gas's_atoms_at_its_end_e": 0.73, "reaction_energy_eV": {"r²SCAN+rVV10": -1.23, "rev-vdW-DF2": -1.05, "optB88-vdW": -1.39, "HSE06-D3(BJ)": -1.19, "ωB97M-V": -1.33, "spread": "0.34 eV (28%)"}, "vibrations": "calculated", "log10_prefactor_per_second_at_250_C": 12.0, "notes_on_the_results": {"doubts": ["By r²SCAN+rVV10 at 250 °C its product mostly falls back, so its rate rests on the assumed further step, and would be higher if that is quicker.", "Its reaction energy is that of a lower form of the product, to which no way was calculated."]}}, "other_reactions": [{"equation": "Ru(tmm)(CO)₃ → Ru(tmm)(CO)₂* + CO", "doubts": ["Some of these results are doubtful; see the notes after them."], "r²SCAN+rVV10": {"reaction_energy_with_the_by_product_in_the_gas_eV": 0.93}, "notes_on_the_results": {"doubts": ["Its saddle is very loose, or another motion's."]}}]}}, "inhibitor_on_the_clean_surfaces": {"H-covered Co": {"cell": "0.84 nm², 80 atoms before the gas, 3×3 k-points and 510 eV", "doubts": ["A ligand's leaving with one of the face's H wasn't among the sorts that were searched, and its top might be lower."], "whole_molecule": {"held_by": "no bond or hydrogen bond, going by distances", "shortest_distances_Å": {"its H to the face's Co": 2.96}, "bader_charge_of_the_bound_molecule_e": 0.02, "binding_energy_eV": {"r²SCAN+rVV10": -0.64, "rev-vdW-DF2": -0.58, "optB88-vdW": -0.76, "spread": "0.18 eV (28%)"}, "vibrations": "calculated", "desorption": {"log10_prefactor_per_second_at_250_C": 16.7, "log10_rate_constant_per_second": {"r²SCAN+rVV10": [10.2, 11.5, 12.3], "rev-vdW-DF2": [10.9, 12.0, 12.8], "optB88-vdW": [8.8, 11.3]}}}, "fastest_reaction_by_r²SCAN+rVV10_at_250_C": {"equation": "SiMe₃(NMe₂) → C₅H₁₄NSi* + H*, by C–H scission", "doubts": ["Some of these results are doubtful; see the notes after them."], "sort": "scission of one of its C–H bonds", "lengths_at_its_top_Å": {"C–H, parting": 1.88}, "bader_charge_of_the_gas's_atoms_at_its_end_e": 0.13, "reaction_energy_eV": {"r²SCAN+rVV10": 1.06, "rev-vdW-DF2": 1.0, "optB88-vdW": 0.89, "spread": "0.17 eV (16%)"}, "vibrations": "calculated", "log10_prefactor_per_second_at_250_C": 12.7, "notes_on_the_results": {"doubts": ["By r²SCAN+rVV10 at 250 °C its H could return within a second, so its rate holds only if that H is carried off.", "Its reaction energy is that of a lower form of the product, to which no way was calculated."]}}, "other_reactions": [{"equation": "SiMe₃(NMe₂) → SiMe₃* + NMe₂*, with further changes of bonds", "doubts": ["Some of these results are doubtful; see the notes after them."], "r²SCAN+rVV10": {"reaction_energy_eV": 1.11}, "notes_on_the_results": {"doubts": ["At 250 °C its product mostly falls back.", "Bonds other than its own changed too, and the energies include that.", "Its product is a neutral SiC₃H₁₀ with no bond to the face, which could desorb. That wasn't calculated, so its rate isn't that of anything's staying, and leaves out any escape before that product falls back."]}}]}, "SiO₂": {"cell": "1.45 nm², 101 atoms before the gas, 1×1 k-points and 540 eV", "whole_molecule": {"held_by": "1 hydrogen bond between its N and the face's H", "shortest_distances_Å": {"its N to the face's H": 1.61}, "its_most_stretched_bond": "Si–N, by 3%", "bader_charge_of_the_bound_molecule_e": 0.12, "binding_energy_eV": {"r²SCAN+rVV10": -1.08, "rev-vdW-DF2": -1.06, "HSE06-D3(BJ)": -1.18, "ωB97M-V": -1.06}, "vibrations": "calculated", "desorption": {"log10_prefactor_per_second_at_250_C": 18.4, "log10_rate_constant_per_second": {"r²SCAN+rVV10": [6.5, 8.8], "rev-vdW-DF2": [6.8, 9.0, 10.5], "optB88-vdW": [4.0, 6.7, 8.6], "HSE06-D3(BJ)": [5.4, 7.9, 9.6], "ωB97M-V": [6.9, 9.1]}}}, "fastest_reaction_by_r²SCAN+rVV10_at_250_C": {"equation": "O–H* + SiMe₃(NMe₂) → O–SiMe₃* + HNMe₂", "doubts": ["Some of these results are doubtful; see the notes after them."], "sort": "exchange of its NMe₂ with the face's O–H", "lengths_at_its_top_Å": {"O–H, parting": 2.16, "H–N, forming": 1.02, "Si–O, forming": 1.93}, "reaction_energy_with_the_by_product_in_the_gas_eV": {"r²SCAN+rVV10": -0.99, "rev-vdW-DF2": -0.92, "optB88-vdW": -1.02, "HSE06-D3(BJ)": -1.01, "ωB97M-V": -1.0, "spread": "0.10 eV (10%)"}, "desorption_barrier_of_the_by_product_eV": {"r²SCAN+rVV10": 0.51, "rev-vdW-DF2": 0.47, "optB88-vdW": 0.66, "HSE06-D3(BJ)": 0.54, "ωB97M-V": 0.54, "spread": "0.19 eV (37%)"}, "vibrations": "calculated", "log10_prefactor_per_second_at_250_C": 12.1, "notes_on_the_results": {"doubts": ["An approximate top stands in for its transition state, so its rate is rough.", "Its top is a saddle that a separate search of ours found, and wasn't converged again here."]}}}}, "inhibitor_layers": {"H-covered Co": {"no_layer": "No layer was built, since by r²SCAN+rVV10 the whole molecule leaves within a second even at 100 °C, and no reaction that was found would leave a lasting product within an hour at 1 kPa and up to 400 °C."}, "SiO₂": {"form": "a layer of SiC₃H₉ from SiMe₃(NMe₂), held by Si–O bonds, in place of some of the face's H (SiMe₃(NMe₂) + H* → SiC₃H₉* + C₂H₇N)", "molecules_in_the_cell": 4, "molecules_per_nm2": 2.8, "height_Å": 3.1, "bonds_to_the_face": {"Si–O": {"for_each_molecule": 1.0, "mean_Å": 1.67}}, "share_of_the_face_hidden_from_above": 0.79, "widest_opening_with_one_missing_Å": 5.1, "face's_protons_left_in_the_cell": {"O–H": 2}, "energy_of_adding_the_first_eV": {"r²SCAN+rVV10": -1.06, "rev-vdW-DF2": -0.97, "optB88-vdW": -1.11, "HSE06-D3(BJ)": -1.12, "ωB97M-V": -1.06, "spread": "0.15 eV (14%)"}, "loss_by_heat": {"equation": "C₃H₉OSi* + H* → C₃H₁₀OSi", "doubts": ["Some of these results are doubtful; see the notes after them."], "reaction_energy_with_the_by_product_in_the_gas_eV": {"r²SCAN+rVV10": 2.16, "rev-vdW-DF2": 1.95, "optB88-vdW": 2.21, "HSE06-D3(BJ)": 2.31, "ωB97M-V": 2.17, "spread": "0.36 eV (17%)"}, "vibrations": "calculated and estimated", "log10_rate_per_molecule_per_second": {"r²SCAN+rVV10": [-5.6, -1.4, 1.1], "rev-vdW-DF2": [-3.7, -0.4, 1.9], "optB88-vdW": [-6.0, -1.5, 1.2], "HSE06-D3(BJ)": [-7.2, -2.5, 0.2], "ωB97M-V": [-5.7, -1.7, 0.8], "spread": [2.1, 1.7]}, "notes_on_the_results": {"doubts": ["Its top has no imaginary vibration among the atoms that were moved, so it's very flat, or needs more of the face to move.", "A path with a saddle 0.28 eV lower was passed over, for its poorer product or its other stages.", "The step C₃H₉OSi* + H* → C₃H₁₀OSi uses up a cell's 2 remaining acidic H, so by itself it can take at most 2 of its 4 molecules, and only thins the layer.", "The layer is crowded, in that its weakest molecule gains 0.4 eV less than a lone one in r²SCAN+rVV10. Any one molecule's loss can relieve that, so a fast loss may only thin the layer."]}}, "loss_by_H₂": {"equation": "C₃H₉Si* + H₂ → C₃H₁₀Si + H*", "doubts": ["Some of these results are doubtful; see the notes after them."], "reaction_energy_with_the_by_product_in_the_gas_eV": {"rev-vdW-DF2": 1.13, "optB88-vdW": 1.4, "HSE06-D3(BJ)": 1.21, "ωB97M-V": 1.29}, "vibrations": "calculated", "log10_rate_per_molecule_per_second": {"rev-vdW-DF2": [-24.9, -19.4, -15.7], "optB88-vdW": [-25.6, -20.0, -16.1], "HSE06-D3(BJ)": [-25.7, -16.2], "ωB97M-V": [-27.4, -21.4, -17.4]}, "notes_on_the_results": {"doubts": ["The layer is crowded, in that its weakest molecule gains 0.4 eV less than a lone one in r²SCAN+rVV10. Any one molecule's loss can relieve that, so a fast loss may only thin the layer."]}}}}, "precursor_on_a_full_layer": {"SiO₂": {"note": "These take the layer as given, though r²SCAN+rVV10 doesn't show it to stay at 350 °C.", "cell": "1.45 nm², with 149 atoms in the slab and its layer, 1×1 k-points and a cutoff of 540 eV", "not_searched": ["No attack on the inhibitor was searched, since none of the usual sorts suits it and this precursor."], "whole_molecule": {"held_by": "no bond or hydrogen bond, going by distances", "shortest_distances_Å": {"its O to the face's Si": 3.42}, "height_of_its_Ru_above_the_undisturbed_layer's_highest_heavy_atom_Å": 1.5, "bader_charge_of_the_bound_molecule_e": -0.02, "binding_energy_eV": {"r²SCAN+rVV10": -0.53, "rev-vdW-DF2": -0.45, "optB88-vdW": -0.72, "HSE06-D3(BJ)": -0.57, "ωB97M-V": -0.59, "spread": "0.27 eV (51%)"}, "vibrations": "estimated", "desorption": {"log10_rate_constant_per_second": {"r²SCAN+rVV10": [12.6, "at once", "at once"], "rev-vdW-DF2": ["at once", "at once", "at once"], "optB88-vdW": [11.7, 12.6], "HSE06-D3(BJ)": [12.1, "at once", "at once"], "ωB97M-V": [11.8, 12.9, "at once"]}}}, "other_reactions": [{"equation": "O–H* + Ru(tmm)(CO)₃ → O–Ru(CO)₃(tmm·H)*", "doubts": ["Some of these results are doubtful; see the notes after them."], "r²SCAN+rVV10": {"reaction_energy_eV": 1.49}, "notes_on_the_results": {"doubts": ["At 250 °C its product mostly falls back.", "Its saddle wasn't followed down to the reactants and the products."]}}]}}, "precursor_on_a_layer_with_one_molecule_missing": {"SiO₂": {"note": "These take the layer as given, though r²SCAN+rVV10 doesn't show it to stay at 350 °C.", "cell": "1.45 nm², with 137 atoms in the slab and its layer, 1×1 k-points and a cutoff of 540 eV", "not_searched": ["No attack on the inhibitor was searched, since none of the usual sorts suits it and this precursor."], "whole_molecule": {"held_by": "no bond or hydrogen bond, going by distances", "shortest_distances_Å": {"its H to the face's Si": 3.04}, "height_of_its_Ru_above_the_undisturbed_layer's_highest_heavy_atom_Å": 0.5, "bader_charge_of_the_bound_molecule_e": -0.01, "binding_energy_eV": {"r²SCAN+rVV10": -0.66, "rev-vdW-DF2": -0.52, "optB88-vdW": -0.85, "HSE06-D3(BJ)": -0.64, "ωB97M-V": -0.72, "spread": "0.33 eV (50%)"}, "vibrations": "estimated", "desorption": {"log10_prefactor_per_second_at_250_C": 17.6, "log10_rate_constant_per_second": {"r²SCAN+rVV10": [11.0, 12.3, "at once"], "rev-vdW-DF2": [12.6, "at once", "at once"], "optB88-vdW": [8.8, 10.5, 11.6], "HSE06-D3(BJ)": [12.4, "at once"], "ωB97M-V": [10.4, 11.8, 12.7]}}}, "fastest_reaction_by_r²SCAN+rVV10_at_250_C": {"equation": "O–H* + Ru(tmm)(CO)₃ → O–Ru(CO)₃(tmm·H)*", "doubts": ["Some of these results are doubtful; see the notes after them."], "sort": "addition of the face's O–H to its tmm ligand and its Ru", "lengths_at_its_top_Å": {"O–H, parting": 1.6, "H–C, forming": 1.22, "Ru–O, forming": 3.1}, "reaction_energy_eV": {"rev-vdW-DF2": 0.03, "optB88-vdW": -0.38, "HSE06-D3(BJ)": -0.05, "ωB97M-V": -0.35}, "vibrations": "estimated", "log10_prefactor_per_second_at_250_C": 12.5, "notes_on_the_results": {"doubts": ["By r²SCAN+rVV10 at 250 °C its product mostly falls back, so its rate rests on the assumed further step, and would be higher if that is quicker."]}}, "other_reactions": [{"equation": "Ru(tmm)(CO)₃ → Ru(tmm)(CO)₂* + CO", "r²SCAN+rVV10": {"reaction_energy_with_the_by_product_in_the_gas_eV": 1.1}}]}}, "comparison": {"about": "These are calculated steps on ideal slabs, and no forecast of whether or where a film grows, even where the methods agree. A rule that we built on such steps called 22 of 50 published cases of selective deposition rightly (44%), where always saying “no selectivity” gets 25. What follows comes from the same states as the rates above. The precursor's uptake is how often an empty site gains it for at least a second. Where the bound molecule stays that long, every collision is assumed to count, less any that a calculated saddle before that state turns back. Otherwise it's the collisions times the chance of its likeliest reaction that leaves its central atom there. It has a range where a product can fall back or carry that atom off, or where the whole molecule, if it ignored its neighbours, would fill most sites but leaves within a second, as the further step that uses that state up takes a second or no time. Where r²SCAN+rVV10 has a by-product leave within that second, its calculated exit is the further step, and gives no range. By our own criterion the inhibitor stays where a lone molecule takes the layer's form within 100 s at 100 Pa, and then can't return to the gas within a second. A form that loses an H to a metal, or an acidic one to a bare metallic nitride's N or a metal's adsorbed O (whose hop to the metal is assumed), stays instead unless it's over 0.2 eV uphill in free energy, with that H adsorbed or gone as H₂ at 0.1 Pa, and always where we lack the H's energy. The layer is then taken to be complete, unless heat removes one of its molecules, or takes one over the top of a scission on a metal (other than a β hydrogen's), within a second, which may only thin it, and the precursor then has no rate. Nor has it where a form that wouldn't last crosses such a top, or loses one of two fragments other than H, sooner than it returns to the gas. Otherwise, where no form stays the surface is taken to be clean, though a few molecules may still break there, and where only another form does, whose layer wasn't calculated, the precursor has no rate. A layer is full by our own cut-off on what a further molecule gains, and a missing molecule's site is as it was before the inhibitor came. Further bonds, cross-links and reactions of a molecule's leftover ligands are left out, and only a few sorts of loss were searched. A form that has given off a by-product is assumed not to return, though on a hydroxylated oxide it might, by taking a neighbouring OH's proton.", "the_inhibitor's_fate": {"H-covered Co": {"r²SCAN+rVV10": ["doesn't stay", "doesn't stay", "doesn't stay"], "rev-vdW-DF2": ["doesn't stay", "doesn't stay", "doesn't stay"], "optB88-vdW": ["doesn't stay", "doesn't stay", "doesn't stay"]}, "SiO₂": {"r²SCAN+rVV10": ["stays", "stays", "is thinned by heat"], "rev-vdW-DF2": ["stays", "stays", "is thinned by heat"], "optB88-vdW": ["stays", "stays", "is thinned by heat"], "HSE06-D3(BJ)": ["stays", "stays", "is thinned by heat"], "ωB97M-V": ["stays", "stays", "is thinned by heat"]}}, "log10_of_the_precursor's_uptake_on_H-covered Co_over_that_on_SiO₂": {"without the inhibitor": {"r²SCAN+rVV10": ["-11.1 to -9.0", "-10.6 to -6.6", "-11.4 to -3.5"], "rev-vdW-DF2": ["-15.3 to -10.2", "-14.7 to -6.5", "-13.4 to -3.4"], "optB88-vdW": ["-16.9 to -11.4", "-16.0 to -7.6", "-15.3 to -4.3"], "spread": [5.8, 5.4, 3.9]}}, "at_250_C": {"the inhibitor": "By r²SCAN+rVV10, on H-covered Co the inhibitor doesn't stay, and on SiO₂ it stays. On SiO₂ the inhibitor's own barrier is rough, as its top is no saddle. On SiO₂ heat removes a better-held molecule of the layer in very roughly 10^1 s (C₃H₉OSi* + H* → C₃H₁₀OSi, +2.2 eV), but that uses up the acidic H, and so only thins it. What that leaves can differ from the calculated gap. On SiO₂ one more molecule would still lower the free energy, by about 0.5 eV. On SiO₂ our full layer is denser than most measured trimethylsilyl layers on silica, so a real one may block far less.", "without the inhibitor": "By r²SCAN+rVV10, on H-covered Co the precursor is taken up by reacting (Ru(tmm)(CO)₃ → Ru(tmm)(CO)₂* + CO*), at under 10^-10 s⁻¹. On H-covered Co the top is approximate, so the rate is rough. On H-covered Co every H is taken to stay, but some may leave as H₂ at this temperature, and the uptake at the freed atoms, which is left out, could be far faster and so overturn any lead of the other face's. On SiO₂ the precursor is taken up by reacting (O–H* + Ru(tmm)(CO)₃ → O–Ru(CO)₃(tmm·H)*), at about 10^-4 s⁻¹. Its calculated uptake is at least tenfold faster on SiO₂ by all 3 methods."}}}